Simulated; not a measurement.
{"formula": "C2H8Br3CuNO", "space_group": "P-1", "property": "effective masses", "method": {"name": "r²SCAN+rVV10 without spin–orbit coupling or phonons, as the bare bands' conductivity masses, averaged over each edge's carriers at 300 K", "program": "The DFT code and BoltzTraP2 26.3.1", "known_error": "We have no test on magnets or on bands as narrow as its electrons' and holes', whose masses depend strongly on the functional, and whose real carriers often hop as small polarons."}, "notes": ["A carrier's mass is the harmonic mean over directions.", "The distance to the next band is the least at one k-point, among the states within 0.1 eV of the edge.", "The moments are held in their order, which a real crystal may have lost at 300 K. Another order, even of nearly the same energy, can halve or double a heavy mass.", "Values are capped at 50 mₑ. A heavier mass is only rough, and the interpolation's noise can make it far too light.", "The remaining notes are on the crystal's structure and ground state.", "r²SCAN binds monovalent Cu in halides too weakly against divalent Cu and the metal, by 0.3 to 0.5 eV for each Cu atom in our tests against measurement. So it makes the real CuCl, CuBr and CuI unstable, and halides with less Cu too stable.", "Without a U, the gap in r²SCAN+rVV10 of a compound with moments on an open d shell can be several times too narrow.", "r²SCAN+rVV10 can choose the wrong magnetic order, or give one to a crystal that really has none."], "caution": "Some of these results are doubtful; see the notes after them.", "values": {"electron_mass_mₑ": 39, "electron_masses_by_direction_mₑ": {"at 18° from c": 19, "at 28° from the normal to the bc plane": 49, "at 22° from [110]": "over 50"}, "electron_density_of_states_mass_mₑ": 13, "effective_density_of_conduction_states_at_300_K_per_cm3": 1.2e+21, "distance_to_the_next_conduction_band_of_its_spin_eV": 0.02, "hole_mass_mₑ": 20, "hole_masses_by_direction_mₑ": {"at 15° from c": 8.3, "at 4° from a": 38, "normal to the ac plane": "over 50"}, "hole_density_of_states_mass_mₑ": 12, "effective_density_of_valence_states_at_300_K_per_cm3": 1.1e+21, "distance_to_the_next_valence_band_of_its_spin_eV": 0.04}, "structure": {"cell": {"a": 6.387, "b": 8.044, "c": 8.728, "alpha": 67.7, "beta": 79.31, "gamma": 78.27}, "sites": [["N", "2i", 0.2257, 0.2517, 0.4934], ["H", "2i", 0.0557, 0.3572, 0.2072], ["H", "2i", 0.1072, 0.3211, 0.5538], ["H", "2i", 0.1337, 0.3703, 0.7833], ["H", "2i", 0.1648, 0.1483, 0.4828], ["H", "2i", 0.2086, 0.5367, 0.0912], ["H", "2i", 0.3487, 0.1929, 0.5674], ["H", "2i", 0.3808, 0.4761, 0.3472], ["H", "2i", 0.4383, 0.2926, 0.2724], ["Cu", "2i", 0.239, 0.9283, 0.1096], ["C", "2i", 0.1361, 0.4609, 0.216], ["C", "2i", 0.3117, 0.3739, 0.3271], ["O", "2i", 0.0144, 0.4202, 0.7158], ["Br", "2i", 0.1282, 0.9114, 0.8604], ["Br", "2i", 0.2789, 0.874, 0.3949], ["Br", "2i", 0.4185, 0.2493, 0.9419]], "relaxed_in": "r²SCAN+rVV10", "starting_structure": "a calculated one from the Materials Project"}, "ground_state": {"method": "r²SCAN+rVV10", "program": "dft", "energy_above_hull_meV_per_atom": 91, "magnetic_order": "antiferromagnetic"}, "notes_on_the_results": {"notes": ["Electrons: 19.4 mₑ at 18° from c, 49.1 at 28° from the normal to the bc plane and 200 at 22° from [110], with a harmonic mean of 39.0. Their density-of-states mass, with all bands and valleys, is 13.2 mₑ. At the edge's own wavevector, the next band of its spin lies 0.11 eV higher. Among the states within 0.1 eV of the edge, that vertical distance falls to about 0.02 eV.", "Holes: 8.29 mₑ at 15° from c, 37.5 at 4° from a and 370 normal to the ac plane, with a harmonic mean of 20.0. Their density-of-states mass, with all bands and valleys, is 12.1 mₑ. At the edge's own wavevector, the next band of its spin lies 0.13 eV lower. Among the states within 0.1 eV of the edge, that vertical distance falls to about 0.04 eV.", "The gap of these bands, 0.94 eV, is well under HSE06's, 2.24, but HSE06 can overstate the gaps of such compounds, so either may be the nearer.", "The magnetic cell is twice as large as the crystal's primitive cell. That folds the bands, so the next band can be the same one, brought from another wavevector."]}, "run_times": {"this_property": ["r²SCAN+rVV10 single point with band energies, 7 runs (64 atoms, 48 k-points, spin-polarised): from 45 s (bands at 1 k-point) to 3.2 min (bands at 160 k-points) on 16 vCPUs (AMD EPYC), summing to 17 min.", "BoltzTraP2, band interpolation and Boltzmann transport (64 atoms, 14 bands, 194 irreducible k-points): 3 s on 4 vCPUs (Intel Xeon).", "Together these used 4.5 vCPU-hours."]}}